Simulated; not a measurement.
{"formula": "SnS", "space_group": "Cmcm", "property": "Seebeck coefficient against doping and temperature", "of": {"carriers": "electrons"}, "method": {"name": "Boltzmann equation at a constant relaxation time, on HSE06's bands with spin–orbit coupling, as our own script fitted them to its levels and r²SCAN's", "program": "The DFT code and BoltzTraP2 26.3.1", "known_error": "In our tests on 16 doped crystals with gaps under 1 eV in r²SCAN, it missed 66 measured coefficients by 20 μV/K in the median, and nine in ten by under 70."}, "notes": ["BoltzTraP2 interpolated the bands from 609 k-points that symmetry leaves distinct, and misses further points near the edges by about 1 meV.", "The undoped values hang on the gap, and the coefficient above all on the assumption that electrons and holes have the same relaxation time. At 300 and 600 K they hold only for a perfect crystal, since a real one's defects can outnumber so few carriers. At 300 K the coefficient can be tens of μV/K off, since the sums count no state over 18 kT from the Fermi level.", "Each mass is that of one parabolic band with as many electrons and the same conductivity or Seebeck coefficient. Those are of the electrons alone, and count the undoped crystal's own among them.", "The values without an axis are for grains of all orientations side by side.", "While one sign of carrier conducts, the coefficient depends on how the relaxation time changes with energy, and not on its length. The second set of values has scattering in proportion to the density of states, which in doped crystals missed measurements by more, nearly always falling short, and sometimes had the wrong sign.", "Doping only moves the Fermi level in the static crystal's bands, which is crude at 10²¹ per cm³. Phonon drag and polarons are left out, and whether the crystal can be so doped or so heated isn't calculated.", "The remaining notes are on the crystal's structure and ground state.", "A real form can lie above another if it is made at high pressure or temperature. DFT can also misrank two forms, as r²SCAN puts rutile above anatase, and hcp Co above bcc."], "caution": "Some of these results are doubtful; see the notes after them.", "values": {"net_doping_per_cm3": [1e+18, 1e+19, 1e+20, 1e+21], "seebeck_coefficient_microvolt_per_K": {"300 K": [-360, -173, -49, null], "600 K": [-440, -256, -100, null], "900 K": [-166, -310, -156, null]}, "seebeck_coefficient_with_scattering_by_density_of_states_microvolt_per_K": {"300 K": [-313, -135, -30, null], "600 K": [-391, -210, -56, null], "900 K": [-158, -248, -81, null]}, "seebeck_coefficient_by_axis_microvolt_per_K": {"a": {"300 K": [-362, -175, -51, null], "600 K": [-431, -263, -119, null], "900 K": [39, -327, -203, null]}, "b": {"300 K": [-359, -173, -49, null], "600 K": [-447, -255, -95, null], "900 K": [-436, -310, -142, null]}, "c": {"300 K": [-361, -174, -49, null], "600 K": [-397, -261, -118, null], "900 K": [269, -293, -196, null]}}, "conductivity_over_relaxation_time_1e18_per_ohm_m_s": {"300 K": [0.13, 1.3, 12, null], "600 K": [0.13, 1.3, 12, null], "900 K": [0.26, 1.3, 12, null]}, "conductivity_over_relaxation_time_by_axis_1e18_per_ohm_m_s": {"a": {"300 K": [0.036, 0.37, 3.6, null], "600 K": [0.037, 0.37, 3.8, null], "900 K": [0.11, 0.4, 4.2, null]}, "b": {"300 K": [0.31, 3.1, 30, null], "600 K": [0.31, 3.0, 29, null], "900 K": [0.45, 2.9, 28, null]}, "c": {"300 K": [0.043, 0.43, 4.2, null], "600 K": [0.045, 0.43, 4.3, null], "900 K": [0.23, 0.47, 4.8, null]}}, "undoped_seebeck_coefficient_microvolt_per_K": {"300 K": 270, "600 K": 126, "900 K": 69}, "undoped_seebeck_coefficient_with_scattering_by_density_of_states_microvolt_per_K": {"300 K": 412, "600 K": 134, "900 K": 31}, "undoped_seebeck_coefficient_by_axis_microvolt_per_K": {"a": {"300 K": 696, "600 K": 389, "900 K": 269}, "b": {"300 K": -843, "600 K": -526, "900 K": -417}, "c": {"300 K": 909, "600 K": 540, "900 K": 409}}, "undoped_conductivity_over_relaxation_time_1e18_per_ohm_m_s": {"300 K": 4e-05, "600 K": 0.022, "900 K": 0.24}, "undoped_conductivity_over_relaxation_time_by_axis_1e18_per_ohm_m_s": {"a": {"300 K": 2.3e-05, "600 K": 0.012, "900 K": 0.13}, "b": {"300 K": 4.1e-05, "600 K": 0.024, "900 K": 0.28}, "c": {"300 K": 5.6e-05, "600 K": 0.03, "900 K": 0.32}}, "undoped_carriers_of_each_sign_per_cm3": {"300 K": 110000000000000.0, "600 K": 7e+16, "900 K": 8.5e+17}, "fermi_level_above_the_conduction_band_bottom_eV": {"300 K": [-0.04, 0.03, 0.21, null], "600 K": [-0.14, -0.01, 0.2, null], "900 K": [-0.23, -0.07, 0.18, null]}, "conductivity_mass_in_electron_masses": {"300 K": [0.22, 0.22, 0.23, null], "600 K": [0.22, 0.22, 0.23, null], "900 K": [0.22, 0.22, 0.23, null]}, "seebeck_mass_in_electron_masses": {"300 K": [0.35, 0.35, 0.35, null], "600 K": [0.36, 0.36, 0.39, null], "900 K": [0.39, 0.4, 0.47, null]}, "highest_power_factor_over_relaxation_time_1e10_W_per_m_K2_s": {"300 K": 11, "600 K": 41, "900 K": 82}, "doping_at_that_power_factor_per_cm3": {"300 K": 5e+20, "600 K": 5e+20, "900 K": 6e+20}, "seebeck_coefficient_at_that_power_factor_microvolt_per_K": {"300 K": -44, "600 K": -79, "900 K": -106}, "with_a_coefficient_of_at_least_100_microvolt_per_K": {"highest_power_factor_over_relaxation_time_1e10_W_per_m_K2_s": {"300 K": 4.1, "600 K": 12}, "doping_at_that_power_factor_per_cm3": {"300 K": 2e+19, "600 K": 1e+20}, "seebeck_coefficient_at_that_power_factor_microvolt_per_K": {"300 K": -133, "600 K": -100}}, "gap_of_these_bands_eV": 0.55}, "structure": {"cell": {"a": 4.062, "b": 11.565, "c": 4.063}, "sites": [["Sn", "4c", 0, 0.1251, 0.25], ["S", "4c", 0, 0.3476, 0.25]], "relaxed_in": "r²SCAN+rVV10", "starting_structure": "a calculated one from the Materials Project"}, "ground_state": {"method": "r²SCAN+rVV10", "program": "dft", "energy_above_hull_meV_per_atom": 23, "magnetic_order": "none"}, "notes_on_the_results": {"notes": ["The bands are r²SCAN's, corrected by a fit to HSE06's own levels at 66 k-points. Near the edges the fit misses a point that is left out of it by about 3 meV, on average.", "The bands have a gap of 0.55 eV, against a gap of 0.31 eV in r²SCAN with spin–orbit coupling.", "Within 0.3 eV of their bottom, the conduction bands have minima at the zone-boundary point k = (0, 1, 0) (one valley). Here k is in the reciprocal axes of the conventional cell. Valleys with a barrier of under 15 meV between them count as one.", "The undoped crystal's own electrons and holes change the coefficient by 10 μV/K or more up to 10¹⁸ per cm³ at 600 K and up to 10¹⁸ at 900 K, and the second set's often at heavier doping and lower temperature too. Those values hang on the gap, and on giving electrons and holes the same relaxation time.", "A null Seebeck coefficient at one doping is where the Fermi level would lie over 0.5 eV beyond the gap, which wasn't calculated.", "The highest power factor is sought among the dopings of 10¹⁷ to 10²¹ per cm³ that give the coefficient the carriers' own sign, and leave the Fermi level within 0.5 eV of the gap. At 300, 600 and 900 K it is still rising at one of those limits. At 300 and 600 K its coefficient is under 100 μV/K in size, so the carriers' own conduction of heat would leave a poor thermoelectric.", "The remaining notes are on the crystal's structure and ground state.", "The crystal lies 23 meV per atom above another structure of this formula, a measured one (COD 8104281) in space group Pnma.", "In r²SCAN+rVV10, a gap as narrow as this crystal's is often half the real one, or less."]}, "run_times": {"this_property": ["r²SCAN single point, 2 runs (4 atoms): 3 s (120 k-points) and 7 s (400 k-points) on 4 vCPUs (AMD EPYC).", "r²SCAN single point with band energies, 4 runs (4 atoms, 240 k-points): from 5 s (bands at 10 k-points) to 8 s (bands at 239 k-points) on 4 vCPUs (AMD EPYC), summing to 25 s.", "r²SCAN+SOC single point with band energies, 4 runs (4 atoms, 200 k-points): from 7 s (bands at 84 k-points) to 12 s (bands at 225 k-points) on 16 vCPUs, summing to 37 s.", "r²SCAN+SOC single point with band energies, 4 runs (4 atoms, 200 k-points): from 8 s (bands at 18 k-points) to 11 s (bands at 25 k-points) on 4 vCPUs (AMD EPYC), summing to 40 s.", "Gaussian-process model of a hybrid's correction to the bands, 3 runs: 1 to 2 s each on 4 vCPUs (AMD EPYC), summing to 4 s.", "HSE06+SOC single point with band energies, 2 runs (4 atoms, 75 k-points, light settings): 38 s (bands at 28 k-points) and 51 s (bands at 20 k-points) on 16 vCPUs.", "BoltzTraP2, band interpolation and Boltzmann transport (4 atoms, 4 bands, 609 irreducible k-points): 34 s on 4 vCPUs (AMD EPYC).", "BoltzTraP2, band interpolation and search for valleys (4 atoms, 4 bands, 609 irreducible k-points): 30 s on 4 vCPUs (AMD EPYC).", "Together these used 43 vCPU-minutes."]}}